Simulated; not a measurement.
{"formula": "Np2O3Cl4", "space_group": "P-1", "property": "magnetic ground state among collinear orders", "method": {"name": "r²SCAN+rVV10", "program": "dft", "known_error": "On compounds of Ce, Yb and the actinides in our tests, it told rightly whether a magnet has a net moment or is an antiferromagnet in 29 of 41, and gave moments to 30 of 43 that have no magnetic order."}, "notes": ["The moments are spins alone, and a site's is that within a sphere whose radius is about 0.4 of its atom's shortest bond.", "The values with spin–orbit coupling rest on a further run, with no atom moved and the spins started along c. All the others leave it out. A small change in an actinide's spin doesn't show that the coupling matters little.", "A partly filled 5f shell has several states in r²SCAN, and a calculation can end in one that is up to 0.1 eV per atom above the lowest, with another gap and another ranking of the magnetic orders.", "The moments on neptunium are the spins alone, without the orbital moment, which opposes the spin and is usually as large or larger. The real moments on neptunium, and their order, may be quite different, or they may vanish.", "r²SCAN puts the filled 5f levels of neptunium too high and the empty ones too low, so the real gap may be much wider than r²SCAN's, as it was by 1.5 to 2 eV in our tests of three dioxides.", "With spin–orbit coupling a gap in r²SCAN+rVV10 is usually too narrow, so it needn't be nearer the real one than the gap without."], "caution": "Some of these results are doubtful; see the notes after them.", "values": {"magnetic_order": "antiferromagnetic", "kind_of_order_is_decided_in_this_method": true, "net_moment_μB_per_formula_unit": 0.0, "site_moments_μB": {"Np": [1.75, -1.75]}, "with_spin_orbit": {"sizes_of_spin_moments_μB": {"Np": 1.61}}, "without_it_on_the_same_k_points": {"sizes_of_spin_moments_μB": {"Np": 1.75}}, "list_of_orders": [{"order": "the ground state's order (spins opposed in all of the Np–Np pairs at 4.04 Å, all at 4.12 Å, none at 4.37 Å and none at 4.56 Å)", "energy_meV_per_magnetic_atom": -6.9}, {"order": "spins opposed in all of the Np–Np pairs at 4.04 Å, all at 4.12 Å, none at 4.37 Å and all at 4.56 Å", "energy_meV_per_magnetic_atom": -5.9}, {"order": "spins opposed in all of the Np–Np pairs at 4.04 Å, all at 4.12 Å, all at 4.37 Å and none at 4.56 Å", "energy_meV_per_magnetic_atom": -3.4}, {"order": "spins opposed in all of the Np–Np pairs at 4.04 Å, none at 4.12 Å, none at 4.37 Å and none at 4.56 Å", "energy_meV_per_magnetic_atom": -3.3}, {"order": "parallel spins", "energy_meV_per_magnetic_atom": 0}]}, "structure": {"cell": {"a": 4.044, "b": 7.304, "c": 6.826, "alpha": 108.06, "beta": 82.89, "gamma": 95.24}, "sites": [["Np", "2i", 0.0265, 0.1931, 0.8324], ["O", "1a", 0, 0, 0], ["O", "2i", 0.4826, 0.7792, 0.1408], ["Cl", "2i", 0.0502, 0.5503, 0.7818], ["Cl", "2i", 0.2409, 0.1549, 0.4283]], "relaxed_in": "r²SCAN+rVV10", "starting_structure": "a calculated one from the Alexandria database"}, "ground_state": {"method": "r²SCAN+rVV10", "program": "dft", "energy_above_hull_meV_per_atom": 61}, "notes_on_the_results": {"notes": ["By their coarse meshes of k-points, the list's energies can be several meV off.", "The crystal's relaxation moved far from the starting structure.", "The crystal's strongest bonds, judged by their lengths, formed layers before its relaxation, and now form a three-dimensional network.", "Spins are opposed in all of the Np–Np pairs at 4.04 Å and in all at 4.12 Å. The spins form (1 −1 1) layers 1.2 to 2.3 Å apart, two up and two down. The pairs that O bridges at over 140° are Np–O–Np at 4.04 Å (167°) and 4.12 Å (180°), all opposed.", "This is the lowest state found from 22 collinear starts. The list's distances and energies, per Np, are from rougher runs with fewer k-points, on the structure relaxed from parallel spins. With the full k-points, and relaxed only where that promised a gain, this state lies 6.9 meV per Np below parallel spins. Relaxing this order promised next to no gain, so its structure is the one to which the parallel start relaxed. The list leaves out further states, from −2.7 up."]}}